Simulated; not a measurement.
{"formula": "IrGa3", "space_group": "P4_2/mnm", "property": "refractive index and optical absorption", "method": {"name": "r²SCAN by independent particles, moved to HSE06's gap, without excitons, local fields, phonons or spin–orbit coupling", "program": "dft", "known_error": "In our test on PbTe, whose gap spin–orbit coupling nearly closes, this method falsely made it a solar cell of 28% efficiency."}, "notes": ["If p, d or f levels of Ir form a band edge, spin–orbit coupling mixes them, which can brighten a weak or forbidden transition, though not one that parity forbids, and can shrink the spread between polarisations.", "The onsets share the error of HSE06's gap. In our tests on nine compounds of Pd, Pt or Ir without moments, none an oxide, fluoride or chloride, HSE06 missed the measured gap by 0.3 eV on average, either way.", "The remaining notes are on the crystal's structure and ground state.", "In an intermetallic compound, boride, carbide or silicide of a transition metal, the gap in r²SCAN can be too wide as well as too narrow.", "With spin–orbit coupling a gap in r²SCAN is usually too narrow, so it needn't be nearer the real one than the gap without."], "caution": "Some of these results are doubtful; see the notes after them.", "structure": {"cell": {"a": 6.519, "c": 6.61}, "sites": [["Ir", "4f", 0.1603, 0.1603, 0], ["Ga", "4c", 0, 0.5, 0], ["Ga", "8j", 0.3623, 0.3623, 0.2414]], "relaxed_in": "r²SCAN", "starting_structure": "a calculated one from the Materials Project"}, "values": {"refractive_index_at_long_wavelengths": 5.44, "electronic_permittivity": 29.6, "refractive_index_at_589_nm": 4.61, "refractive_index_at_589_nm_by_polarisation": {"across c": 5.06, "along c": 3.56}, "birefringence_at_long_wavelengths": 0.881, "birefringence_at_589_nm": 1.493, "abbe_number": null, "onset_of_direct_absorption_at_1_per_μm_eV": 0.49, "onset_above_band_gap_eV": 0.32, "onset_of_direct_absorption_at_10_per_μm_eV": 0.86, "direct_absorption_at_589_nm_per_μm": 21, "efficiency_of_an_ideal_solar_cell_0.5_μm_thick_by_direct_absorption_percent": 0.8}, "ground_state": {"method": "r²SCAN", "program": "dft", "energy_above_hull_meV_per_atom": 31, "magnetic_order": "none"}, "notes_on_the_results": {"notes": ["Spin–orbit coupling takes much of HSE06's gap, so this spectrum, which lacks it, may be far from the real one.", "Every transition is moved up by 0.14 eV, which makes the least direct gap 0.33 eV, as in HSE06. The band gap in HSE06 is 0.17 eV, and without phonons nothing is absorbed between the two.", "The transition across r²SCAN's least direct gap, at Γ, is weak: its Kane energy 2|p|²/m is 0.65 eV, as a mean over polarisations (0.97 across c and 0.00 along c). That is summed over the 2 transitions within about 0.03 eV of the lowest. The first transition at that point whose mean Kane energy is 1 eV or more lies 0.30 eV higher.", "Some polarisation reaches 1 per μm at 0.38 eV, and at 0.65 eV all of them do, a spread of 0.26 eV. By axis, it is first reached at 0.38 eV across c and 0.65 eV along c.", "Up to 7 eV, the mean ε₂, smoothed, has peaks of 35 at 1.0 eV and 22 at 2.7 eV.", "Light of 589 nm lies above the direct gap, so the index there is the real part of a complex one, which we haven't tested and which can change fast with the wavelength. The mean index rises by 0.5816 from 656 to 486 nm, for an Abbe number of 6.3, which doesn't count, since the crystal absorbs at or near those wavelengths.", "Sunlight (AM1.5G) offers 69.0 mA/cm² above the band gap of 0.17 eV, of which a film 500 nm thick on a mirror, with no reflection at its front, absorbs 64.6 by direct transitions. With only the radiative loss of a perfect absorber with that gap, a film's efficiency would be 0.8%.", "Spin–orbit coupling, which is left out, leaves little or no band gap, and may move the onsets too. A solar cell's efficiency could be far from this one.", "The remaining notes are on the crystal's structure and ground state.", "Another structure of this formula, one built by analogy with a form of IrIn₃, in space group Pnma, lies 23 meV per atom below the crystal."]}, "run_times": {"this_property": ["HSE06 single point with band energies, 3 runs (16 atoms, 54 k-points): from 42 s to 44 s (both of those: bands at 3 k-points) on 16 vCPUs (AMD EPYC), summing to 2.2 min.", "r²SCAN single point with independent-particle optics, 2 runs (16 atoms, 108 k-points): 15 s (1 k-point for the optics, 40 empty bands) and 15 min (77 empty bands) on 4 vCPUs (AMD EPYC).", "Together these used 95 vCPU-minutes."]}}